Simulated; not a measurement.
{"material": "VNi₂Ga on Cd₂SeTe(110)", "family": "metallic compounds on III–V and II–VI semiconductors", "design": {"semiconductor": "Cd2SeTe", "face": "(110)", "contact": "VNi2Ga"}, "name": "VNi₂Ga on Cd₂SeTe(110)", "semiconductor": "Cd2SeTe", "semiconductor_face": "(110)", "contact": "VNi2Ga", "contact_structure": "relaxed from COD 1522462", "contact_space_group": "Fm-3m", "spin": "none, so any magnetic order is left out", "terminating_element": null, "segregated_element": null, "method": "Periodic cells of alternating semiconductor and contact, each with two interfaces and its own orientation of the contact, which takes the strain. The learned potential PET-MAD chose each cell's endings and arrangement. Our DFT code then relaxed all but the semiconductor's middle in r²SCAN (PAW, 480 eV). A barrier joins r²SCAN's Fermi level to the bulk's HSE06 band edges through the electrostatic potential in that middle, with spin–orbit coupling in the valence edge. It and the interface energy are means of the cell's two interfaces. The interface energy is against the bulk semiconductor and the strained contact, whose strain energy is the learned potential's, at the chemical potentials given, which are in the middle of any range that is left free, and against the pure element for any added atoms. That with no reservoir has each cell at the potentials that favour it least, of those that the two crystals allow with the difference between the two mixed elements held as given. A relaxation has settled once its forces are under 0.12 eV/Å and the next step promises under 0.03 eV, or once they are under 0.35 eV/Å and two steps have gained under 0.03 eV.", "check_against_measurements": {"summary": "This method failed its comparison with measurements on such contacts. Against 47 published barriers of cleanly laid contacts on III–V crystals, nearly all pure metals and two on an antimony-covered face, it was 0.30 eV off (root mean square), and 0.19 eV too low on average. The difference between two contacts on one crystal was 0.22 eV off, which is worse than the 0.17 eV of predicting none, though the difference between two semiconductors under one metal did beat that. These compounds, the ordered alloys and interface energies are unchecked. So these values are this method's, and aren't known to be a real contact's.", "properties": {}}, "notes": ["every interface is clean and at 0 K; the search lets the outer 3 to 4 Å of each crystal mix, which for a reactive metal can take up most or all of the contact, as that may be only 11 Å thick", "the search is short and can miss the lowest arrangement, and the barriers have no image lowering or band bending", "the k-mesh is shifted to leave out the zone's centre, so states at a band's very edge aren't sampled; a negative barrier means that the Fermi level lies in the band, and its size is rough", "VASP supplied the band edges' small steps from the k-mesh to the true extrema, and the spin–orbit shift", "the two mixed elements' chemical potentials differ as the energies of formation of CdSe and CdTe do, or as nearly as the contact allows", "Cd₂SeTe is an ordered crystal, which stands for the alloy with equal parts", "a parent compound's calculated gap is 0.2 to 0.4 eV too narrow, so this crystal's is probably narrower than the real alloy's", "the comparison with measurements above has no II–VI crystal; in a separate one, electron barriers on ZnS, ZnTe and CdTe were nearly 0.4 eV too low"], "caution": "Some of these results are doubtful; see the notes after them.", "electron_barrier_eV": -0.24, "hole_barrier_eV": 1.34, "hse06_band_gap_eV": 1.1, "interface_energy_J_per_m2": 0.87, "interface_energy_with_no_reservoir_J_per_m2": 1.19, "values_are": "means over the cells", "cells_without_a_result": 0, "barrier_standard_error_eV": 0.26, "barrier_standard_error_is": "from the difference between a cell's two interfaces", "chemical_potentials_against_the_elements_eV": {"Cd": -0.55, "Se": -0.95, "Te": -0.55, "V": -0.41, "Ni": -0.2, "Ga": -0.41}, "cells": [{"contact_face": "(111)", "contact_strains_percent": [6.2, -6.1], "area_angstrom2": 113.9, "formula": "Cd51Ga32Ni63Se24Te29V24", "electron_barrier_eV": -0.1, "hole_barrier_eV": 1.2, "interface_energy_J_per_m2": 0.89, "k_mesh": [4, 2, 1], "largest_force_eV_per_angstrom": 0.109, "relaxation_settled": true, "thickest_mixed_layer_angstrom": 0.0, "contact_atoms": 119, "contact_atoms_over_3.6_angstrom_from_the_semiconductors": 72, "structure_from_the_learned_potential": {"lattice_angstrom": [[4.501, 6.324, 0.0], [-13.502, 6.324, 0.0], [3.027, -4.314, 41.747]], "species": ["V", "V", "V", "V", "V", "V", "V", "V", "Ni", "Ni", "Ni", "Ni", "Ni", "Ni", "Ni", "Ni", "Ga", "Ga", "Ga", "Ga", "Ga", "Ga", "Ga", "Ga", "Ni", "Ni", "Ni", "Ni", "Ni", "Ni", "Ni", "Cd", "Cd", "Cd", "Te", "Cd", "Te", "Te", "Te", "Se", "Se", "Se", "Se", "Cd", "Cd", "Cd", "Cd", "Te", "Te", "Cd", "Cd", "Te", "Te", "Cd", "Cd", "Se", "Cd", "Se", "Cd", "Se", "Cd", "Se", "Cd", "Cd", "Te", "Cd", "Te", "Cd", "Te", "Cd", "Te", "Se", "Cd", "Se", "Cd", "Se", "Cd", "Se", "Cd", "Cd", "Te", "Cd", "Te", "Cd", "Te", "Cd", "Te", "Se", "Cd", "Se", "Cd", "Se", "Cd", "Se", "Cd", "Cd", "Te", "Cd", "Te", "Cd", "Te", "Cd", "Te", "Se", "Cd", "Se", "Cd", "Se", "Cd", "Se", "Cd", "Cd", "Cd", "Te", "Cd", "Te", "Te", "Cd", "Te", "Cd", "Cd", "Se", "Cd", "Se", "Se", "Cd", "Se", "Te", "Te", "Cd", "Te", "Cd", "Te", "Cd", "Te", "Ni", "Ni", "Ni", "Ni", "Ni", "Ni", "Ni", "Ni", "Ga", "Ga", "Ga", "Ga", "Ga", "Ga", "Ga", "Ga", "Ni", "Ni", "Ni", "Ni", "Ni", "Ni", "Ni", "Ni", "V", "V", "V", "V", "V", "V", "V", "V", "Ni", "Ni", "Ni", "Ni", "Ni", "Ni", "Ni", "Ni", "Ga", "Ga", "Ga", "Ga", "Ga", "Ga", "Ga", "Ga", "Ni", "Ni", "Ni", "Ni", "Ni", "Ni", "Ni", "Ni", "V", "V", "V", "V", "V", "V", "V", "V", "Ni", "Ni", "Ni", "Ni", "Ni", "Ni", "Ni", "Ni", "Ga", "Ga", "Ga", "Ga", "Ga", "Ga", "Ga", "Ga", "Ni", "Ni", "Ni", "Ni", "Ni", "Ni", "Ni", "Ni"], "cartesian_positions_angstrom": [[-6.434, 6.236, -17.539], [-10.403, 6.863, -17.512], [-8.088, 10.249, -17.509], [-0.61, 1.488, -17.526], [-4.089, 9.32, -17.538], [-4.685, 2.27, -17.476], [-2.342, 5.357, -17.525], [1.388, 4.575, -17.38], [1.709, 7.008, -16.877], [-10.205, 9.289, -16.823], [-6.313, 8.617, -16.728], [-2.288, 7.821, -16.656], [-0.676, 3.804, -16.468], [-4.62, 4.696, -16.584], [-8.634, 5.304, -16.502], [-12.648, 6.163, -16.407], [-8.431, 7.7, -16.005], [-4.43, 7.023, -15.987], [-0.342, 6.252, -16.004], [3.232, 5.282, -15.782], [-2.846, 3.138, -15.724], [-6.265, 10.92, -15.752], [-6.727, 3.897, -15.806], [1.22, 2.28, -15.789], [-0.992, 1.412, -15.18], [-6.584, 6.359, -15.184], [-2.495, 5.648, -15.199], [-10.578, 6.939, -15.15], [-4.364, 9.267, -15.085], [-8.411, 9.947, -15.071], [-0.448, 8.541, -15.019], [-0.622, 4.076, -13.898], [-4.716, 4.885, -13.856], [-8.683, 5.461, -13.78], [-6.47, 8.543, -13.762], [-12.847, 6.086, -13.71], [-2.548, 7.896, -13.662], [-10.199, 8.788, -13.559], [-2.898, 1.41, -13.46], [-0.125, 4.629, -11.334], [-8.876, 11.447, -11.237], [-8.932, 4.794, -11.223], [-4.604, 4.618, -11.223], [-2.385, 3.101, -11.192], [-2.329, 9.467, -11.169], [2.332, 3.627, -11.143], [-6.777, 9.823, -11.135], [-11.148, 8.07, -9.048], [-6.733, 7.978, -9.049], [-0.057, 6.123, -8.99], [-4.583, 6.172, -9.02], [-2.299, 7.791, -8.971], [-2.309, 1.485, -8.939], [-8.966, 6.295, -8.98], [-13.391, 6.406, -8.883], [-8.992, 4.768, -6.78], [-6.727, 9.602, -6.727], [-4.549, 4.733, -6.766], [-6.779, 3.244, -6.749], [-8.955, 11.106, -6.758], [2.292, 3.308, -6.705], [-0.025, 4.689, -6.744], [-2.307, 3.26, -6.735], [-9.002, 6.213, -4.5], [-6.751, 7.905, -4.5], [-4.501, 6.213, -4.5], [-2.25, 7.905, -4.5], [-9.002, 12.537, -4.5], [-11.252, 7.905, -4.5], [0.0, 6.213, -4.5], [-2.25, 1.58, -4.5], [-9.002, 4.744, -2.25], [-6.751, 9.598, -2.25], [-4.501, 4.744, -2.25], [-6.751, 3.273, -2.25], [-9.002, 11.068, -2.25], [2.25, 3.273, -2.25], [0.0, 4.744, -2.25], [-2.25, 3.273, -2.25], [-9.002, 6.213, 0.0], [-6.751, 7.905, 0.0], [-4.501, 6.213, 0.0], [-2.25, 7.905, 0.0], [-9.002, 12.537, 0.0], [-11.252, 7.905, 0.0], [0.0, 6.213, 0.0], [-2.25, 1.58, 0.0], [-9.002, 4.744, 2.25], [-6.751, 9.598, 2.25], [-4.501, 4.744, 2.25], [-6.751, 3.273, 2.25], [-9.002, 11.068, 2.25], [2.25, 3.273, 2.25], [0.0, 4.744, 2.25], [-2.25, 3.273, 2.25], [-9.002, 6.213, 4.5], [-6.751, 7.905, 4.5], [-4.501, 6.213, 4.5], [-2.25, 7.905, 4.5], [-9.002, 12.537, 4.5], [-11.252, 7.905, 4.5], [0.0, 6.213, 4.5], [-2.25, 1.58, 4.5], [-8.972, 4.696, 6.668], [-6.766, 9.618, 6.72], [-4.463, 4.769, 6.776], [-6.69, 3.262, 6.742], [-9.051, 11.04, 6.768], [2.199, 3.242, 6.761], [-0.022, 4.748, 6.776], [-2.244, 3.235, 6.769], [-8.976, 6.272, 8.788], [-4.437, 6.365, 8.93], [-11.344, 7.776, 8.955], [0.004, 6.204, 9.022], [-6.733, 7.961, 8.992], [-2.257, 1.562, 9.065], [-9.097, 12.408, 9.081], [-2.163, 7.988, 9.07], [-6.621, 9.862, 11.018], [-6.706, 3.636, 11.045], [-8.93, 5.0, 11.063], [-2.294, 3.382, 11.172], [-4.402, 5.0, 11.268], [0.022, 4.698, 11.28], [2.113, 3.0, 11.256], [-9.118, 10.819, 11.314], [-11.956, 7.692, 13.661], [-2.451, 2.042, 13.783], [-4.232, 5.837, 13.827], [-1.956, 9.006, 13.818], [-0.225, 5.2, 13.876], [-8.067, 6.585, 13.909], [-9.717, 10.792, 13.938], [-5.93, 9.702, 13.934], [-10.142, 5.696, 15.107], [-0.571, 0.69, 15.114], [-0.034, 7.632, 15.134], [-4.017, 8.248, 15.153], [-6.448, 5.017, 15.174], [1.638, 3.421, 15.241], [-2.423, 4.225, 15.24], [-7.951, 8.924, 15.238], [1.884, 5.832, 15.822], [-2.185, 6.654, 15.828], [-10.136, 8.094, 15.884], [-6.126, 7.432, 16.011], [-7.905, 11.662, 15.971], [-4.566, 3.56, 16.058], [-0.573, 2.932, 16.052], [-8.492, 4.171, 16.093], [-4.287, 5.898, 16.575], [-0.321, 5.308, 16.572], [-9.834, 10.419, 16.676], [-8.262, 6.548, 16.647], [-2.169, 8.984, 16.835], [-6.213, 10.015, 16.798], [-2.598, 1.866, 16.789], [-12.319, 7.74, 16.902], [3.688, 6.557, 17.574], [-0.316, 7.571, 17.591], [-10.511, 6.028, 17.623], [-2.538, 4.287, 17.617], [1.36, 3.752, 17.626], [-4.323, 8.249, 17.664], [-6.472, 5.068, 17.587], [-8.204, 8.876, 17.598], [-4.757, 3.607, 18.523], [-2.379, 6.661, 18.35], [-6.442, 7.346, 18.497], [-10.434, 8.449, 18.414], [-0.66, 2.555, 18.474], [-8.681, 4.416, 18.468], [-8.024, 11.207, 18.414], [1.457, 6.112, 18.365], [-4.536, 5.953, 19.185], [-2.376, 9.018, 19.282], [-6.246, 9.715, 19.225], [-10.25, 10.762, 19.262], [-0.592, 5.024, 19.164], [-8.604, 6.714, 19.303], [-12.434, 7.272, 19.282], [-2.925, 2.08, 19.274], [-4.532, 8.239, 20.209], [-6.643, 5.062, 20.021], [-10.66, 5.684, 20.138], [3.309, 6.842, 20.116], [-0.46, 7.318, 20.094], [-8.489, 9.158, 20.033], [1.208, 3.3, 20.079], [-2.824, 4.481, 20.111], [-8.808, 4.31, 20.883], [-6.681, 7.429, 20.971], [-10.517, 8.1, 20.861], [-1.032, 2.866, 20.917], [-4.896, 3.372, 20.938], [-8.355, 11.467, 20.973], [1.314, 5.699, 20.872], [-2.666, 6.8, 20.923], [-4.684, 5.764, 21.69], [-2.631, 9.137, 21.797], [-6.424, 9.863, 21.688], [-10.415, 10.427, 21.736], [-0.916, 5.243, 21.718], [-8.812, 6.617, 21.88], [-12.766, 7.597, 21.74], [-3.046, 1.678, 21.743], [-4.756, 8.154, 22.655], [-6.906, 5.172, 22.505], [-10.959, 5.872, 22.653], [3.24, 6.465, 22.609], [-0.824, 7.523, 22.665], [-8.546, 9.003, 22.482], [0.875, 3.562, 22.616], [-2.956, 4.126, 22.565], [-9.006, 4.257, 23.317], [-6.924, 7.453, 23.531], [-10.753, 8.3, 23.25], [-1.158, 2.456, 23.351], [-5.232, 3.626, 23.356], [-8.478, 11.245, 23.566], [1.011, 5.926, 23.411], [-2.87, 6.456, 23.447]]}, "structure_relaxed_in_r2scan": {"lattice_angstrom": [[4.501, 6.324, 0.0], [-13.502, 6.324, 0.0], [2.956, -4.288, 41.747]], "species": ["V", "V", "V", "V", "V", "V", "V", "V", "Ni", "Ni", "Ni", "Ni", "Ni", "Ni", "Ni", "Ni", "Ga", "Ga", "Ga", "Ga", "Ga", "Ga", "Ga", "Ga", "Ni", "Ni", "Ni", "Ni", "Ni", "Ni", "Ni", "Cd", "Cd", "Cd", "Te", "Cd", "Te", "Te", "Te", "Se", "Se", "Se", "Se", "Cd", "Cd", "Cd", "Cd", "Te", "Te", "Cd", "Cd", "Te", "Te", "Cd", "Cd", "Se", "Cd", "Se", "Cd", "Se", "Cd", "Se", "Cd", "Cd", "Te", "Cd", "Te", "Cd", "Te", "Cd", "Te", "Se", "Cd", "Se", "Cd", "Se", "Cd", "Se", "Cd", "Cd", "Te", "Cd", "Te", "Cd", "Te", "Cd", "Te", "Se", "Cd", "Se", "Cd", "Se", "Cd", "Se", "Cd", "Cd", "Te", "Cd", "Te", "Cd", "Te", "Cd", "Te", "Se", "Cd", "Se", "Cd", "Se", "Cd", "Se", "Cd", "Cd", "Cd", "Te", "Cd", "Te", "Te", "Cd", "Te", "Cd", "Cd", "Se", "Cd", "Se", "Se", "Cd", "Se", "Te", "Te", "Cd", "Te", "Cd", "Te", "Cd", "Te", "Ni", "Ni", "Ni", "Ni", "Ni", "Ni", "Ni", "Ni", "Ga", "Ga", "Ga", "Ga", "Ga", "Ga", "Ga", "Ga", "Ni", "Ni", "Ni", "Ni", "Ni", "Ni", "Ni", "Ni", "V", "V", "V", "V", "V", "V", "V", "V", "Ni", "Ni", "Ni", "Ni", "Ni", "Ni", "Ni", "Ni", "Ga", "Ga", "Ga", "Ga", "Ga", "Ga", "Ga", "Ga", "Ni", "Ni", "Ni", "Ni", "Ni", "Ni", "Ni", "Ni", "V", "V", "V", "V", "V", "V", "V", "V", "Ni", "Ni", "Ni", "Ni", "Ni", "Ni", "Ni", "Ni", "Ga", "Ga", "Ga", "Ga", "Ga", "Ga", "Ga", "Ga", "Ni", "Ni", "Ni", "Ni", "Ni", "Ni", "Ni", "Ni"], "cartesian_positions_angstrom": [[-6.381, 6.217, -17.53], [-10.359, 6.88, -17.518], [-8.069, 10.215, -17.493], [-0.587, 1.475, -17.51], [-4.095, 9.323, -17.512], [-4.637, 2.233, -17.471], [-2.312, 5.342, -17.517], [1.42, 4.538, -17.381], [1.714, 6.951, -16.906], [-10.229, 9.258, -16.824], [-6.321, 8.586, -16.73], [-2.288, 7.825, -16.732], [-0.674, 3.781, -16.481], [-4.63, 4.69, -16.587], [-8.594, 5.294, -16.544], [-12.584, 6.158, -16.488], [-8.438, 7.678, -15.999], [-4.417, 7.022, -15.976], [-0.337, 6.256, -15.992], [3.294, 5.283, -15.822], [-2.862, 3.152, -15.72], [-6.239, 10.9, -15.754], [-6.733, 3.895, -15.766], [1.219, 2.271, -15.745], [-1.023, 1.426, -15.191], [-6.58, 6.39, -15.158], [-2.496, 5.705, -15.19], [-10.595, 6.932, -15.13], [-4.383, 9.246, -15.065], [-8.414, 9.893, -15.06], [-0.479, 8.542, -15.024], [-0.651, 4.103, -13.926], [-4.71, 4.872, -13.865], [-8.704, 5.454, -13.798], [-6.504, 8.556, -13.727], [-12.836, 6.076, -13.775], [-2.558, 7.946, -13.627], [-10.212, 8.758, -13.508], [-2.918, 1.411, -13.445], [-0.139, 4.59, -11.323], [-8.882, 11.484, -11.231], [-8.95, 4.823, -11.191], [-4.631, 4.628, -11.198], [-2.422, 3.09, -11.215], [-2.365, 9.48, -11.175], [2.348, 3.649, -11.15], [-6.795, 9.844, -11.152], [-11.161, 8.084, -9.032], [-6.736, 7.99, -9.041], [-0.061, 6.095, -9.027], [-4.588, 6.178, -9.025], [-2.294, 7.789, -8.96], [-2.326, 1.483, -8.924], [-8.977, 6.307, -8.977], [-13.401, 6.406, -8.884], [-8.99, 4.774, -6.765], [-6.726, 9.611, -6.745], [-4.553, 4.74, -6.75], [-6.78, 3.25, -6.768], [-8.955, 11.11, -6.742], [2.284, 3.324, -6.716], [-0.034, 4.698, -6.732], [-2.313, 3.27, -6.751], [-9.002, 6.213, -4.5], [-6.751, 7.905, -4.5], [-4.501, 6.213, -4.5], [-2.25, 7.905, -4.5], [-9.002, 12.537, -4.5], [-11.252, 7.905, -4.5], [0.0, 6.213, -4.5], [-2.25, 1.58, -4.5], [-9.002, 4.744, -2.25], [-6.751, 9.598, -2.25], [-4.501, 4.744, -2.25], [-6.751, 3.273, -2.25], [-9.002, 11.068, -2.25], [2.25, 3.273, -2.25], [0.0, 4.744, -2.25], [-2.25, 3.273, -2.25], [-9.002, 6.213, 0.0], [-6.751, 7.905, 0.0], [-4.501, 6.213, 0.0], [-2.25, 7.905, 0.0], [-9.002, 12.537, 0.0], [-11.252, 7.905, 0.0], [0.0, 6.213, 0.0], [-2.25, 1.58, 0.0], [-9.002, 4.744, 2.25], [-6.751, 9.598, 2.25], [-4.501, 4.744, 2.25], [-6.751, 3.273, 2.25], [-9.002, 11.068, 2.25], [2.25, 3.273, 2.25], [0.0, 4.744, 2.25], [-2.25, 3.273, 2.25], [-9.002, 6.213, 4.5], [-6.751, 7.905, 4.5], [-4.501, 6.213, 4.5], [-2.25, 7.905, 4.5], [-9.002, 12.537, 4.5], [-11.252, 7.905, 4.5], [0.0, 6.213, 4.5], [-2.25, 1.58, 4.5], [-8.977, 4.696, 6.654], [-6.77, 9.618, 6.745], [-4.46, 4.774, 6.759], [-6.692, 3.281, 6.748], [-9.052, 11.04, 6.75], [2.196, 3.252, 6.771], [-0.022, 4.753, 6.758], [-2.243, 3.247, 6.779], [-8.977, 6.256, 8.8], [-4.438, 6.354, 8.936], [-11.341, 7.779, 8.938], [-0.004, 6.203, 9.022], [-6.739, 7.959, 9.009], [-2.253, 1.557, 9.042], [-9.09, 12.403, 9.083], [-2.166, 7.99, 9.041], [-6.662, 9.891, 11.051], [-6.699, 3.607, 11.076], [-8.938, 4.963, 11.052], [-2.288, 3.371, 11.178], [-4.397, 4.997, 11.24], [-0.001, 4.728, 11.252], [2.076, 3.007, 11.266], [-9.152, 10.838, 11.293], [-11.95, 7.73, 13.621], [-2.4, 1.997, 13.756], [-4.165, 5.807, 13.843], [-1.899, 8.972, 13.801], [-0.204, 5.175, 13.906], [-8.04, 6.579, 13.941], [-9.723, 10.797, 13.964], [-5.906, 9.72, 13.978], [-10.133, 5.7, 15.128], [-0.546, 0.679, 15.106], [0.011, 7.635, 15.114], [-3.964, 8.267, 15.155], [-6.403, 4.984, 15.172], [1.66, 3.432, 15.224], [-2.39, 4.178, 15.229], [-7.922, 8.885, 15.228], [1.861, 5.861, 15.844], [-2.145, 6.652, 15.81], [-10.134, 8.111, 15.884], [-6.062, 7.391, 16.004], [-7.876, 11.625, 15.982], [-4.538, 3.551, 16.042], [-0.533, 2.905, 16.033], [-8.458, 4.189, 16.082], [-4.232, 5.88, 16.606], [-0.328, 5.266, 16.633], [-9.833, 10.46, 16.682], [-8.208, 6.565, 16.593], [-2.134, 9.015, 16.871], [-6.141, 9.95, 16.817], [-2.567, 1.897, 16.802], [-12.283, 7.721, 16.91], [3.692, 6.572, 17.572], [-0.283, 7.536, 17.568], [-10.508, 6.015, 17.623], [-2.543, 4.291, 17.622], [1.358, 3.696, 17.627], [-4.294, 8.252, 17.657], [-6.476, 5.082, 17.602], [-8.221, 8.929, 17.582], [-4.773, 3.562, 18.505], [-2.397, 6.697, 18.318], [-6.424, 7.378, 18.483], [-10.411, 8.426, 18.41], [-0.667, 2.566, 18.473], [-8.695, 4.438, 18.455], [-8.03, 11.234, 18.422], [1.456, 6.096, 18.364], [-4.537, 5.924, 19.185], [-2.388, 9.028, 19.309], [-6.253, 9.726, 19.243], [-10.263, 10.757, 19.262], [-0.602, 5.032, 19.185], [-8.6, 6.732, 19.284], [-12.433, 7.283, 19.287], [-2.926, 2.063, 19.282], [-4.536, 8.206, 20.187], [-6.666, 5.092, 20.021], [-10.646, 5.695, 20.146], [3.31, 6.816, 20.101], [-0.478, 7.344, 20.066], [-8.49, 9.159, 20.021], [1.193, 3.331, 20.078], [-2.817, 4.448, 20.093], [-8.821, 4.284, 20.895], [-6.693, 7.434, 20.961], [-10.54, 8.14, 20.87], [-1.038, 2.83, 20.921], [-4.916, 3.416, 20.939], [-8.355, 11.456, 20.963], [1.277, 5.749, 20.891], [-2.669, 6.747, 20.923], [-4.738, 5.811, 21.695], [-2.634, 9.096, 21.799], [-6.447, 9.851, 21.705], [-10.438, 10.465, 21.742], [-0.93, 5.24, 21.747], [-8.843, 6.617, 21.864], [-12.782, 7.571, 21.736], [-3.078, 1.714, 21.758], [-4.776, 8.166, 22.644], [-6.941, 5.16, 22.503], [-10.991, 5.875, 22.648], [3.203, 6.487, 22.617], [-0.831, 7.518, 22.656], [-8.576, 9.015, 22.469], [0.862, 3.552, 22.583], [-2.987, 4.154, 22.555], [-9.044, 4.265, 23.313], [-6.948, 7.459, 23.479], [-10.767, 8.295, 23.258], [-1.183, 2.491, 23.363], [-5.252, 3.625, 23.35], [-8.518, 11.26, 23.564], [0.991, 5.871, 23.462], [-2.909, 6.487, 23.431]]}}, {"contact_face": "(110)", "contact_strains_percent": [-4.0, -4.6], "area_angstrom2": 85.4, "formula": "Cd32Ga29Ni56Se18Te19V28", "electron_barrier_eV": -0.39, "hole_barrier_eV": 1.48, "interface_energy_J_per_m2": 0.84, "rough_electron_barriers_at_the_semiconductors_upper_and_lower_faces_from_the_field_in_its_middle_eV": [-0.91, 0.14], "k_mesh": [4, 2, 1], "largest_force_eV_per_angstrom": 0.113, "relaxation_settled": true, "thickest_mixed_layer_angstrom": 0.4, "contact_atoms": 113, "contact_atoms_over_3.6_angstrom_from_the_semiconductors": 86, "structure_from_the_learned_potential": {"lattice_angstrom": [[4.501, 6.324, 0.0], [-9.002, 6.324, 0.0], [4.17, -1.48, 43.01]], "species": ["V", "V", "V", "Ga", "Ga", "Ga", "Ga", "V", "Ni", "Ni", "Ni", "Ni", "Ni", "Ni", "Ni", "Ni", "Ni", "Ni", "Ni", "Ni", "Ni", "Ni", "Ni", "Ga", "Ga", "Ga", "V", "V", "V", "Ga", "V", "Ni", "Te", "Te", "Te", "Ga", "Cd", "Se", "Se", "Cd", "Se", "Cd", "Cd", "Te", "Te", "Te", "Cd", "Cd", "Cd", "Se", "Cd", "Se", "Cd", "Se", "Cd", "Cd", "Te", "Cd", "Te", "Cd", "Te", "Se", "Cd", "Se", "Cd", "Se", "Cd", "Cd", "Te", "Cd", "Te", "Cd", "Te", "Se", "Cd", "Se", "Cd", "Se", "Cd", "Cd", "Te", "Cd", "Te", "Cd", "Te", "Se", "Cd", "Se", "Cd", "Se", "Cd", "Cd", "Cd", "Cd", "Te", "Te", "Te", "Cd", "Te", "Se", "Se", "Se", "V", "V", "V", "V", "Ga", "Ga", "Ga", "Ga", "Ni", "Ni", "Ni", "Ni", "Ni", "Ni", "Ni", "Ni", "Ni", "Ni", "Ni", "Ni", "Ni", "Ni", "Ni", "Ni", "V", "Ga", "Ga", "Ga", "Ga", "V", "V", "V", "V", "V", "V", "V", "Ni", "Ni", "Ni", "Ni", "Ga", "Ga", "Ga", "Ga", "Ni", "Ni", "Ni", "Ni", "V", "V", "V", "V", "Ni", "Ni", "Ni", "Ni", "Ga", "Ga", "Ga", "Ga", "Ni", "Ni", "Ni", "Ni", "V", "V", "V", "V", "Ni", "Ni", "Ni", "Ni", "Ga", "Ga", "Ga", "Ga", "Ni", "Ni", "Ni", "Ni"], "cartesian_positions_angstrom": [[-1.936, 6.574, -18.147], [-8.753, 6.613, -18.187], [-4.217, 3.429, -18.21], [-6.465, 5.015, -18.202], [-1.968, 1.855, -18.177], [0.316, 4.99, -18.044], [-4.276, 8.211, -17.978], [-6.49, 9.78, -18.011], [0.28, 2.641, -18.338], [2.535, 5.808, -18.303], [0.304, 7.364, -18.27], [-6.501, 7.386, -18.284], [-1.94, 4.214, -18.274], [-4.225, 10.577, -18.237], [-2.013, 8.965, -18.151], [-4.23, 5.84, -18.164], [-7.648, 5.815, -16.249], [-2.958, 7.302, -16.148], [-0.832, 1.049, -16.152], [-5.313, 4.21, -16.231], [-3.13, 2.674, -16.194], [-0.804, 5.78, -16.049], [-5.487, 9.063, -15.84], [-7.646, 8.174, -16.165], [-5.379, 11.376, -16.078], [-0.805, 8.169, -16.075], [-0.852, 3.422, -16.052], [1.417, 6.606, -16.045], [-3.15, 9.738, -15.983], [-3.072, 4.991, -16.081], [-5.346, 6.65, -15.986], [1.334, 4.272, -15.767], [-6.503, 5.042, -14.137], [-4.033, 8.051, -13.99], [-2.011, 1.885, -14.013], [2.239, 3.182, -13.846], [0.042, 5.307, -13.664], [-4.454, 4.886, -11.28], [-4.526, 11.26, -11.298], [-6.633, 9.64, -11.183], [-0.029, 4.731, -11.131], [-2.343, 3.418, -11.049], [-2.272, 10.049, -10.872], [-6.743, 7.889, -9.028], [-2.28, 7.943, -9.042], [2.276, 7.88, -9.009], [-4.482, 12.487, -8.986], [-4.488, 6.188, -8.98], [-0.024, 6.304, -8.922], [-4.502, 4.735, -6.735], [-2.251, 9.581, -6.746], [-4.501, 11.056, -6.73], [2.256, 3.25, -6.77], [-0.004, 4.736, -6.752], [-2.258, 3.261, -6.752], [-4.501, 6.213, -4.5], [-2.25, 7.905, -4.5], [-4.501, 12.537, -4.5], [-6.751, 7.905, -4.5], [0.0, 6.213, -4.5], [2.25, 7.905, -4.5], [-4.501, 4.744, -2.25], [-2.25, 9.598, -2.25], [-4.501, 11.068, -2.25], [2.25, 3.273, -2.25], [0.0, 4.744, -2.25], [-2.25, 3.273, -2.25], [-4.501, 6.213, 0.0], [-2.25, 7.905, 0.0], [-4.501, 12.537, 0.0], [-6.751, 7.905, 0.0], [0.0, 6.213, 0.0], [2.25, 7.905, 0.0], [-4.501, 4.744, 2.25], [-2.25, 9.598, 2.25], [-4.501, 11.068, 2.25], [2.25, 3.273, 2.25], [0.0, 4.744, 2.25], [-2.25, 3.273, 2.25], [-4.501, 6.213, 4.5], [-2.25, 7.905, 4.5], [-4.501, 12.537, 4.5], [-6.751, 7.905, 4.5], [0.0, 6.213, 4.5], [2.25, 7.905, 4.5], [-4.491, 4.663, 6.705], [-2.265, 9.583, 6.783], [-4.512, 11.022, 6.713], [2.233, 3.189, 6.813], [-0.024, 4.664, 6.684], [-2.246, 3.125, 6.874], [0.01, 0.364, 8.384], [-4.674, 6.664, 8.334], [0.158, 6.57, 8.421], [-2.25, 7.862, 9.147], [-6.788, 8.118, 9.245], [-2.221, 1.711, 9.305], [-2.337, 8.275, 11.942], [-4.784, 10.049, 12.194], [0.084, 6.606, 12.475], [-2.303, 3.563, 12.535], [-6.798, 6.69, 12.548], [1.092, 8.277, 14.066], [-1.156, 5.118, 14.08], [-5.712, 8.288, 14.092], [-3.435, 11.481, 14.117], [-1.165, 9.908, 14.088], [-3.46, 6.689, 14.101], [3.332, 6.705, 14.149], [1.083, 3.546, 14.148], [-3.41, 9.075, 14.28], [-1.248, 7.55, 14.293], [-1.118, 2.722, 14.427], [-7.989, 7.542, 14.447], [-3.467, 4.366, 14.447], [1.152, 5.87, 14.467], [-5.719, 10.691, 14.486], [-5.634, 5.89, 14.468], [-0.038, 9.058, 16.097], [-2.271, 5.912, 16.105], [-4.573, 7.518, 16.138], [2.162, 7.523, 16.146], [-2.313, 10.662, 16.144], [-0.086, 4.36, 16.149], [-4.529, 12.229, 16.185], [-6.774, 9.059, 16.175], [-2.308, 8.288, 16.415], [-4.536, 9.864, 16.477], [-0.066, 6.72, 16.461], [-2.309, 3.549, 16.479], [-6.803, 6.703, 16.494], [-0.06, 1.972, 16.493], [-4.543, 5.125, 16.473], [2.192, 5.131, 16.523], [1.073, 8.284, 18.374], [-3.433, 11.445, 18.401], [-1.173, 5.128, 18.372], [-5.674, 8.296, 18.391], [-5.672, 5.914, 18.63], [-1.19, 2.767, 18.651], [-3.416, 9.075, 18.652], [1.052, 5.934, 18.695], [1.07, 3.552, 18.365], [-3.413, 6.71, 18.315], [3.316, 6.712, 18.367], [-1.171, 9.856, 18.315], [-1.162, 7.488, 18.667], [-5.675, 10.66, 18.682], [-3.421, 4.332, 18.643], [-7.922, 7.493, 18.642], [2.19, 5.129, 20.734], [-2.298, 8.285, 20.716], [-0.052, 1.966, 20.675], [-4.551, 5.125, 20.672], [-0.063, 9.087, 20.422], [-4.575, 12.254, 20.464], [-2.311, 5.924, 20.419], [-6.815, 9.091, 20.455], [-6.798, 6.7, 20.677], [-2.31, 3.548, 20.696], [-4.536, 9.862, 20.718], [-0.062, 6.716, 20.767], [-0.049, 4.334, 20.455], [-4.529, 7.48, 20.415], [2.205, 7.493, 20.459], [-2.27, 10.639, 20.423], [-5.675, 8.278, 22.61], [-1.181, 5.117, 22.656], [-3.415, 11.446, 22.618], [1.078, 8.294, 22.665], [1.01, 5.96, 22.957], [-3.42, 9.077, 22.904], [-1.161, 2.745, 22.776], [-5.672, 5.913, 22.798], [-1.172, 9.85, 22.624], [3.294, 6.686, 22.677], [-3.409, 6.711, 22.605], [1.084, 3.575, 22.671], [-7.935, 7.498, 22.788], [-3.434, 4.339, 22.808], [-5.616, 10.616, 22.88], [-1.168, 7.491, 22.967]]}, "structure_relaxed_in_r2scan": {"lattice_angstrom": [[4.501, 6.324, 0.0], [-9.002, 6.324, 0.0], [4.146, -1.473, 43.019]], "species": ["V", "V", "V", "Ga", "Ga", "Ga", "Ga", "V", "Ni", "Ni", "Ni", "Ni", "Ni", "Ni", "Ni", "Ni", "Ni", "Ni", "Ni", "Ni", "Ni", "Ni", "Ni", "Ga", "Ga", "Ga", "V", "V", "V", "Ga", "V", "Ni", "Te", "Te", "Te", "Ga", "Cd", "Se", "Se", "Cd", "Se", "Cd", "Cd", "Te", "Te", "Te", "Cd", "Cd", "Cd", "Se", "Cd", "Se", "Cd", "Se", "Cd", "Cd", "Te", "Cd", "Te", "Cd", "Te", "Se", "Cd", "Se", "Cd", "Se", "Cd", "Cd", "Te", "Cd", "Te", "Cd", "Te", "Se", "Cd", "Se", "Cd", "Se", "Cd", "Cd", "Te", "Cd", "Te", "Cd", "Te", "Se", "Cd", "Se", "Cd", "Se", "Cd", "Cd", "Cd", "Cd", "Te", "Te", "Te", "Cd", "Te", "Se", "Se", "Se", "V", "V", "V", "V", "Ga", "Ga", "Ga", "Ga", "Ni", "Ni", "Ni", "Ni", "Ni", "Ni", "Ni", "Ni", "Ni", "Ni", "Ni", "Ni", "Ni", "Ni", "Ni", "Ni", "V", "Ga", "Ga", "Ga", "Ga", "V", "V", "V", "V", "V", "V", "V", "Ni", "Ni", "Ni", "Ni", "Ga", "Ga", "Ga", "Ga", "Ni", "Ni", "Ni", "Ni", "V", "V", "V", "V", "Ni", "Ni", "Ni", "Ni", "Ga", "Ga", "Ga", "Ga", "Ni", "Ni", "Ni", "Ni", "V", "V", "V", "V", "Ni", "Ni", "Ni", "Ni", "Ga", "Ga", "Ga", "Ga", "Ni", "Ni", "Ni", "Ni"], "cartesian_positions_angstrom": [[-1.917, 6.559, -18.09], [-8.73, 6.588, -18.282], [-4.213, 3.426, -18.292], [-6.436, 4.996, -18.281], [-1.96, 1.852, -18.307], [0.331, 4.971, -17.967], [-4.274, 8.201, -17.9], [-6.47, 9.77, -18.005], [0.29, 2.632, -18.321], [2.528, 5.808, -18.254], [0.331, 7.34, -18.228], [-6.483, 7.363, -18.276], [-1.912, 4.197, -18.246], [-4.19, 10.556, -18.205], [-2.016, 8.958, -18.066], [-4.225, 5.84, -18.065], [-7.659, 5.797, -16.328], [-2.92, 7.252, -16.096], [-0.852, 1.04, -16.302], [-5.29, 4.182, -16.298], [-3.112, 2.645, -16.305], [-0.776, 5.743, -15.976], [-5.528, 9.07, -15.796], [-7.656, 8.149, -16.18], [-5.377, 11.374, -16.049], [-0.778, 8.153, -16.049], [-0.843, 3.39, -16.012], [1.426, 6.595, -15.989], [-3.17, 9.708, -15.943], [-3.055, 4.945, -16.049], [-5.346, 6.653, -15.954], [1.333, 4.259, -15.696], [-6.505, 5.021, -14.191], [-4.072, 8.043, -13.963], [-1.984, 1.899, -14.035], [2.211, 3.07, -13.823], [0.131, 5.348, -13.603], [-4.469, 4.878, -11.268], [-4.556, 11.279, -11.26], [-6.651, 9.622, -11.221], [-0.064, 4.721, -11.085], [-2.363, 3.361, -11.19], [-2.296, 10.097, -10.913], [-6.752, 7.895, -9.017], [-2.296, 7.963, -9.063], [2.251, 7.896, -9.029], [-4.507, 12.497, -8.97], [-4.492, 6.182, -8.991], [-0.047, 6.302, -8.932], [-4.509, 4.744, -6.715], [-2.257, 9.589, -6.778], [-4.506, 11.058, -6.702], [2.244, 3.268, -6.791], [-0.016, 4.746, -6.734], [-2.266, 3.271, -6.789], [-4.501, 6.213, -4.5], [-2.25, 7.905, -4.5], [-4.501, 12.537, -4.5], [-6.751, 7.905, -4.5], [0.0, 6.213, -4.5], [2.25, 7.905, -4.5], [-4.501, 4.744, -2.25], [-2.25, 9.598, -2.25], [-4.501, 11.068, -2.25], [2.25, 3.273, -2.25], [0.0, 4.744, -2.25], [-2.25, 3.273, -2.25], [-4.501, 6.213, 0.0], [-2.25, 7.905, 0.0], [-4.501, 12.537, 0.0], [-6.751, 7.905, 0.0], [0.0, 6.213, 0.0], [2.25, 7.905, 0.0], [-4.501, 4.744, 2.25], [-2.25, 9.598, 2.25], [-4.501, 11.068, 2.25], [2.25, 3.273, 2.25], [0.0, 4.744, 2.25], [-2.25, 3.273, 2.25], [-4.501, 6.213, 4.5], [-2.25, 7.905, 4.5], [-4.501, 12.537, 4.5], [-6.751, 7.905, 4.5], [0.0, 6.213, 4.5], [2.25, 7.905, 4.5], [-4.484, 4.644, 6.685], [-2.249, 9.544, 6.821], [-4.502, 10.98, 6.676], [2.236, 3.165, 6.834], [-0.019, 4.637, 6.653], [-2.241, 3.101, 6.895], [0.017, 0.293, 8.387], [-4.632, 6.606, 8.382], [0.138, 6.497, 8.455], [-2.228, 7.833, 9.164], [-6.782, 8.053, 9.228], [-2.219, 1.638, 9.283], [-2.377, 8.314, 11.985], [-4.787, 10.062, 12.156], [0.105, 6.605, 12.442], [-2.318, 3.577, 12.516], [-6.78, 6.683, 12.531], [1.079, 8.281, 14.079], [-1.158, 5.138, 14.084], [-5.699, 8.286, 14.098], [-3.424, 11.479, 14.124], [-1.167, 9.908, 14.197], [-3.454, 6.692, 14.193], [3.335, 6.712, 14.188], [1.079, 3.546, 14.182], [-3.421, 9.083, 14.26], [-1.248, 7.554, 14.226], [-1.128, 2.73, 14.403], [-7.989, 7.547, 14.418], [-3.459, 4.362, 14.438], [1.159, 5.868, 14.455], [-5.72, 10.694, 14.463], [-5.632, 5.893, 14.453], [-0.007, 9.037, 16.14], [-2.238, 5.901, 16.139], [-4.596, 7.542, 16.175], [2.137, 7.547, 16.148], [-2.347, 10.691, 16.196], [-0.114, 4.383, 16.146], [-4.494, 12.216, 16.19], [-6.748, 9.044, 16.173], [-2.301, 8.293, 16.346], [-4.542, 9.871, 16.485], [-0.058, 6.719, 16.472], [-2.305, 3.553, 16.473], [-6.799, 6.712, 16.476], [-0.059, 1.977, 16.405], [-4.541, 5.126, 16.422], [2.199, 5.132, 16.463], [1.073, 8.281, 18.41], [-3.443, 11.443, 18.429], [-1.165, 5.136, 18.404], [-5.671, 8.312, 18.418], [-5.66, 5.909, 18.576], [-1.178, 2.76, 18.6], [-3.417, 9.078, 18.665], [1.06, 5.932, 18.723], [1.071, 3.561, 18.341], [-3.402, 6.724, 18.308], [3.312, 6.711, 18.35], [-1.178, 9.846, 18.316], [-1.153, 7.485, 18.685], [-5.692, 10.674, 18.713], [-3.434, 4.345, 18.588], [-7.931, 7.502, 18.579], [2.19, 5.132, 20.75], [-2.298, 8.29, 20.708], [-0.05, 1.968, 20.598], [-4.547, 5.125, 20.617], [-0.061, 9.083, 20.449], [-4.567, 12.254, 20.487], [-2.303, 5.928, 20.438], [-6.816, 9.091, 20.471], [-6.796, 6.703, 20.611], [-2.318, 3.558, 20.625], [-4.537, 9.863, 20.751], [-0.058, 6.716, 20.809], [-0.057, 4.336, 20.471], [-4.533, 7.485, 20.421], [2.2, 7.504, 20.485], [-2.276, 10.646, 20.433], [-5.68, 8.283, 22.631], [-1.169, 5.117, 22.686], [-3.418, 11.448, 22.65], [1.079, 8.284, 22.701], [1.009, 5.959, 23.052], [-3.437, 9.087, 22.973], [-1.162, 2.739, 22.619], [-5.66, 5.909, 22.69], [-1.184, 9.842, 22.647], [3.283, 6.677, 22.712], [-3.402, 6.725, 22.613], [1.084, 3.588, 22.705], [-7.958, 7.515, 22.656], [-3.434, 4.342, 22.721], [-5.609, 10.612, 22.942], [-1.156, 7.486, 23.027]]}}], "notes_on_the_results": {"notes": ["in cell 2 the two interfaces together are rich in the semiconductor's anions, as the search could choose among a face's endings and add atoms; a real contact with fewer to draw on could have another barrier", "at electron barriers under 0.14 eV the Fermi level is inside r²SCAN's own conduction band, whose electrons may hold the barrier up", "the search could add or remove atoms at the chemical potentials given, as if from a reservoir, and the interface energy includes what that gained; had the two crystals been their only source, with pure elements left over or the alloy's proportions shifted, the same cells would give 1.19 J/m², or less if those elements reacted in turn"]}, "run_times": ["structure search with the learned potential PET-MAD, 2 runs (182 to 223 atoms): 985 to 1,533 s each on 16 vCPUs (AMD EPYC, Intel Xeon).", "r²SCAN relaxation in our DFT code, 2 runs (182 to 223 atoms): 389 to 543 s each on 60 vCPUs (AMD EPYC).", "r²SCAN single point in our DFT code (223 atoms): 1,683 s on 60 vCPUs (AMD EPYC).", "r²SCAN single point in our DFT code (182 atoms): 187 s on 60 vCPUs (AMD EPYC)."]}